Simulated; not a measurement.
{"material": "amorphous Zr₅₀Bi₃₇Ti₁₃ oxide", "nominal_atomic_percent": {"Bi": 13.14, "O": 64.48, "Ti": 4.62, "Zr": 17.76}, "how_its_cells_were_made": "The learned potential PET-MAD-S 1.6 cooled 6 melts of about 101 atoms (starting temperature 3600 to 4400 K) at 78 to 270 K/ps, with its pressure corrected to DFT's, to 45% of their starting temperature, and then to 300 K in a few ps. VASP, in r²SCAN+rVV10 without spin, then relaxed each glass's atoms and volume at 0 K. Springs kept the hot anions from pairing. So fast a quench leaves more disorder than a real glass has, and the composition may really crystallise or unmix.", "cell": "Number 5 of 6. One cell's values scatter about the glass's.", "atoms_in_the_cell": {"Bi": 12, "O": 64, "Ti": 5, "Zr": 18}, "structure": {"method": "A learned potential's quench, last relaxed in r²SCAN+rVV10 by our DFT code.", "cubic_cell_side_angstrom": 11.335, "positions_angstrom": {"Bi": [[2.12, 6.42, 3.78], [4.23, 3.03, 10.21], [7.56, 3.67, 1.69], [1.23, 2.69, 2.0], [8.87, 6.83, 6.23], [11.26, 8.89, 0.35], [5.08, 0.25, 4.69], [7.82, 8.92, 10.14], [6.15, 4.33, 6.91], [9.69, 3.39, 7.7], [4.09, 9.79, 0.39], [7.62, 5.07, 10.05]], "O": [[7.79, 8.86, 2.55], [4.54, 0.7, 6.86], [3.38, 1.59, 2.77], [6.9, 7.16, 9.57], [2.41, 8.57, 11.21], [0.81, 2.01, 6.51], [7.73, 0.5, 0.1], [10.07, 4.57, 9.79], [3.77, 9.84, 2.57], [7.81, 2.81, 6.65], [8.93, 9.03, 8.27], [7.24, 0.23, 5.33], [3.28, 7.69, 5.04], [1.19, 8.28, 7.28], [2.83, 10.86, 9.46], [1.72, 4.71, 0.33], [5.37, 8.23, 1.17], [5.11, 1.03, 9.8], [5.91, 9.37, 7.19], [7.64, 8.54, 5.64], [1.09, 9.51, 3.88], [0.81, 10.7, 6.46], [5.29, 9.5, 4.63], [0.68, 1.09, 3.49], [6.67, 2.99, 10.54], [5.63, 4.87, 9.06], [10.7, 2.78, 0.74], [6.25, 10.83, 2.4], [9.91, 2.43, 4.88], [9.68, 11.16, 6.69], [8.12, 1.52, 2.72], [9.74, 5.27, 1.65], [1.65, 11.09, 0.96], [5.96, 2.72, 4.53], [9.18, 7.86, 0.09], [2.88, 6.9, 1.86], [0.47, 6.82, 11.27], [6.84, 6.02, 5.83], [0.04, 0.77, 9.92], [7.1, 5.96, 1.51], [10.19, 4.86, 6.04], [10.56, 8.12, 2.44], [8.08, 4.86, 8.02], [2.85, 11.18, 4.99], [3.38, 9.56, 7.39], [10.45, 8.53, 5.69], [9.88, 10.88, 0.86], [4.74, 6.76, 7.29], [3.34, 2.91, 8.3], [0.57, 4.28, 3.29], [5.66, 7.25, 3.57], [8.79, 1.86, 9.44], [9.75, 10.68, 3.8], [8.15, 3.98, 3.7], [4.34, 6.0, 11.27], [9.27, 6.48, 4.08], [6.98, 11.16, 8.59], [5.45, 3.99, 1.98], [3.76, 5.16, 3.46], [4.61, 8.87, 9.6], [2.72, 6.77, 9.44], [2.41, 2.01, 10.98], [0.35, 9.38, 9.44], [3.34, 3.1, 5.32]], "Ti": [[7.05, 1.27, 9.96], [2.42, 6.46, 0.05], [5.83, 9.06, 2.84], [1.72, 0.47, 10.58], [10.63, 9.12, 3.97]], "Zr": [[11.1, 0.83, 5.36], [2.29, 8.74, 9.0], [2.27, 9.31, 5.8], [8.3, 10.96, 2.2], [10.07, 4.51, 4.11], [10.86, 9.57, 7.54], [11.01, 4.94, 0.11], [2.25, 11.1, 2.98], [2.8, 1.92, 6.73], [8.72, 7.06, 2.12], [4.86, 10.72, 8.38], [9.86, 1.24, 11.04], [7.89, 2.1, 4.74], [4.82, 6.78, 9.25], [5.58, 7.76, 5.74], [7.76, 10.22, 6.8], [5.03, 6.15, 1.93], [4.32, 3.2, 3.57]]}}, "density": {"method": "The volume that VASP's r²SCAN+rVV10 gave after the learned potential's quench.", "known_error": "It was 4% from the measured density (root mean square) in 45 oxide glasses and dense films.", "g_per_cm3": 6.17}, "thermal_conductivity": {"method": "Calculated by the harmonic theory of Allen and Feldman, in r²SCAN+rVV10 without spin, by our plane-wave PAW DFT code. That relaxed the cell's atoms again at its volume, to 0.003 eV/Å, and found its force constants by perturbation theory, at 500 eV and Γ. They were interpolated to 4×4×4 wavevectors, with the long-ranged forces of the Born charges. A mode's diffusivity sums its couplings to the others by the heat flux, and we gave that sum's delta function a Gaussian's standard deviation of 1 meV, which is four spacings of the lower half of the modes. The modes have Bose–Einstein statistics, and the structure is frozen at every temperature. Anharmonicity, the long free paths of sound waves, any electrons' heat and a film's interfaces are left out.", "known_error": "It usually reads low, and it failed its check on films. For about 55 bulk oxide glasses at room temperature, it gave a median 0.8 of the measured value, and 0.65 to 1.1 for eight in ten. About a quarter of those were measured as diffusivities, which we multiplied by our own heat capacities. For 19 oxide and nitride films the median was 0.8 too, but that range was 0.5 to 1.6, and it predicted the changes between one laboratory's films no better than assuming none. In–Zn and In–Ga–Zn oxides read 0.45 to 0.75, and no oxide of Hf or Zr could be checked. Other temperatures are nearly unchecked, and the cold values can be much lower still, as Si₃N₄'s was at 100 K.", "at_300_k_w_per_m_k": 0.724, "along_x_y_and_z_at_300_k_w_per_m_k": [0.78, 0.668, 0.725], "by_temperature_w_per_m_k": {"100 K": 0.359, "150 K": 0.499, "200 K": 0.601, "250 K": 0.673, "300 K": 0.724, "400 K": 0.788, "500 K": 0.823, "600 K": 0.844}}, "dielectric_response": {"method": "Perturbation theory in r²SCAN+rVV10 by our DFT code, on a shifted 2×2×2 mesh, with the ions' part from the harmonic modes at Γ. One soft mode can dominate that part in a cell.", "known_error": "These weren't themselves checked against measurements. In 356 oxide cells both constants were a median 2% above those of a method in VASP, whose static constant erred by about 25% against measured oxides. That one was 1.6 to 1.8 times too high for five of nine films with much La or Zr, and only 0.4 to 0.6 of the four highest measured constants, those of Nb₂O₅, SrTa₂O₆, LaLuO₃ and a bismuth borate.", "electronic_dielectric_constant": 4.75, "static_dielectric_constant": 25.3, "mean_born_charges_e": {"Bi": 4.22, "O": -2.62, "Ti": 4.58, "Zr": 5.24}}, "notes_on_the_results": {"remarks": ["1 of the 6 melts showed Bragg peaks at first, and ended amorphous only when cooled again, faster."]}, "run_times": ["r²SCAN+rVV10 relaxation, perturbation theory with a field and Allen–Feldman sums in our DFT code (99 atoms): 702 s on 16 vCPUs (AMD EPYC)."]}